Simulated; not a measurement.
{"material": "amorphous Si₂Ta₂O₉ on monolayer MoTe₂", "family": "amorphous insulators on monolayer channels", "design": {"channel": "MoTe2", "host": "Si", "guest": "Ta", "share": 0.5, "nitrogen": 0}, "what": "one periodic stack of amorphous Si₂Ta₂O₉ and monolayer MoTe₂, with two interfaces", "formula": "Mo12Ta22H8O103Si22Te24", "method": "A stack is periodic, with one perfect trigonal prismatic sheet of 12 formula units between the two faces of a film of the insulator. The film was melted and quenched alone by the learned potential PET-MAD, with every mass set to 25 u, and four hydrogens on each face, which extra anions balance (two H₂O in an oxide). Restraints kept it within 21 Å, the anions apart, and each hydrogen on an anion near its face. That potential, with D3's dispersion, laid the sheet on the film and set the stack's height. Then r²SCAN+rVV10 relaxed its atoms for up to about eight steps at Γ, and r²SCAN at one other k-point lined up the sheet and the film's middle by the potentials at their atoms. The insulator's edges are medians over 6 cells of the glass alone, which PET-MAD quenched and r²SCAN relaxed. They are from PBE0 with 1/ε∞ of exact exchange, in one snapshot of PET-MAD's zero-point and 300 K vibrations. The sheet is cut from the 2H crystal, as r²SCAN+rVV10 relaxes that. Its edges are the free sheet's in HSE06, each moved as spin–orbit coupling moves r²SCAN's. The code is our DFT code, but for the crystal, the spin–orbit shifts and the glass's ε∞, which are VASP's.", "check_against_measurements": {"summary": "This method failed its check, against 20 barriers for holes by photoemission on MoS₂ and WS₂ of one or more layers. A change of insulator was 1.31 eV off (root mean square), where 0.5 was allowed and predicting no change gives 1.28. The values were 1.0 eV off, and the worst, one each of TiO₂ and ZnO, 2.5 eV. Three changes of channel on silica were 0.95 eV off, against 0.57. Six conduction edges by internal photoemission were from 0.4 eV too low to 1.4 eV too high. These figures are from before hydrogen was tethered to the anions in the melt. The channel's gap, which the barrier for electrons subtracts, is unchecked, as are the density, the permittivity and the bonds.", "properties": {}}, "caveats": ["The barriers rest on the dipoles of the film's faces, which the potential and the assumed amount of hydrogen set, and the standard errors leave that out. The potential feels no long-range field, and nothing keeps a film unpolarised. So a stack's barriers are for the film's middle, between faces whose own can differ by 2 eV. An insulator that is grown on a sheet may meet it quite differently, and its screening of the sheet's gap isn't included.", "A stack has a gap if r²SCAN gives it over 0.3 eV at its one k-point. The others are averaged in, and the mean is unsound if they are the majority.", "By our own rule, a cell is partly crystallised if its cations' strongest Bragg peak is over half a perfect crystal's. Glassy ones have 0.15 to 0.4 of it, and some lie between.", "The hybrid's gaps of these glasses can miss those of real films by about 2 eV either way. Silica's is 9.9 eV against a measured 8.9 (Afanas'ev and Stesmans, 2000).", "The quick quench leaves defects in some films, such as molecules of water, or silicon with under four anions."], "against_photoemission": "This very pair wasn't compared. In the check's SiO₂ on multilayer MoTe₂, the insulator's conduction edge over the channel's valence edge is 0.28 eV below one group's measured value. This design may miss by another amount.", "this_stack": {"electron_barrier_ev": 1.067, "hole_barrier_ev": 4.316, "r2scan_gap_at_one_k_point_ev": 1.426}, "mean_of_all_stacks": {"electron_barrier_ev": 0.762, "hole_barrier_ev": 4.623, "percent_with_a_gap": 93.75}, "partly_crystallised": false, "strongest_bragg_peak_of_the_cations": 0.193, "closest_pair_across_without_hydrogen": {"atoms": "Te–O", "angstrom": 3.06}, "hydrogens_on_no_anion": 0, "quench_ps": 14.1, "structure_from_learned_potential": {"lattice_angstrom": [[12.271, 0.0, 0.0], [-6.135, 10.627, 0.0], [0.0, 0.0, 27.15]], "sites_fractional": [["Mo", 0.1639, 0.6397, 0.0594], ["Te", 0.8334, 0.3049, 0.9948], ["Te", 0.8281, 0.3039, 0.1237], ["Mo", 0.3316, 0.9743, 0.0598], ["Te", 0.9976, 0.6393, 0.9926], ["Te", 0.9977, 0.6412, 0.1251], ["Mo", 0.1656, 0.1412, 0.0598], ["Te", 0.8303, 0.8066, 0.9934], ["Te", 0.8324, 0.8078, 0.126], ["Mo", 0.3309, 0.474, 0.0602], ["Te", 0.9987, 0.1407, 0.9936], ["Te", 0.9983, 0.1395, 0.1261], ["Mo", 0.4983, 0.8071, 0.0599], ["Te", 0.1649, 0.4732, 0.9931], ["Te", 0.1645, 0.475, 0.1265], ["Mo", 0.4981, 0.3075, 0.06], ["Te", 0.1652, 0.9745, 0.9933], ["Te", 0.1644, 0.9734, 0.1255], ["Mo", 0.665, 0.6412, 0.0605], ["Te", 0.3319, 0.3079, 0.9935], ["Te", 0.3319, 0.3077, 0.1262], ["Mo", 0.8311, 0.9736, 0.0597], ["Te", 0.4978, 0.6398, 0.9942], ["Te", 0.4981, 0.6409, 0.1265], ["Mo", 0.6623, 0.1375, 0.0592], ["Te", 0.3315, 0.807, 0.9936], ["Te", 0.3307, 0.8069, 0.1256], ["Mo", 0.8314, 0.474, 0.0593], ["Te", 0.4975, 0.1406, 0.9934], ["Te", 0.4979, 0.1403, 0.126], ["Mo", 0.9978, 0.8071, 0.0591], ["Te", 0.6639, 0.4749, 0.9942], ["Te", 0.6656, 0.4737, 0.1262], ["Mo", 0.0001, 0.3072, 0.0602], ["Te", 0.6642, 0.9724, 0.9931], ["Te", 0.6644, 0.9737, 0.1262], ["O", 0.3196, 0.737, 0.3634], ["Ta", 0.2266, 0.7016, 0.6681], ["Ta", 0.4944, 0.3521, 0.8319], ["Si", 0.0476, 0.3928, 0.4617], ["O", 0.5781, 0.3321, 0.3375], ["Ta", 0.5096, 0.6952, 0.8032], ["Ta", 0.0278, 0.6479, 0.7536], ["O", 0.6477, 0.3762, 0.5824], ["O", 0.9928, 0.9973, 0.7483], ["O", 0.4846, 0.6186, 0.6286], ["O", 0.9714, 0.2013, 0.8304], ["Ta", 0.7636, 0.2908, 0.443], ["Ta", 0.2289, 0.4167, 0.7216], ["O", 0.0907, 0.2044, 0.3742], ["O", 0.921, 0.1297, 0.6267], ["Ta", 0.4695, 0.2639, 0.581], ["Si", 0.9394, 0.4324, 0.5434], ["O", 0.3399, 0.5355, 0.2452], ["O", 0.4623, 0.1386, 0.2962], ["O", 0.3532, 0.0048, 0.4728], ["O", 0.544, 0.708, 0.7344], ["O", 0.0549, 0.5954, 0.6926], ["O", 0.179, 0.2427, 0.743], ["O", 0.0491, 0.9311, 0.37], ["Si", 0.5024, 0.0462, 0.4698], ["O", 0.5948, 0.1923, 0.4716], ["O", 0.5115, 0.9816, 0.4182], ["O", 0.6589, 0.8165, 0.8319], ["O", 0.2875, 0.0353, 0.3618], ["Si", 0.7623, 0.5197, 0.5723], ["O", 0.4896, 0.1141, 0.5918], ["O", 0.7763, 0.133, 0.4522], ["O", 0.421, 0.6047, 0.8625], ["Si", 0.2273, 0.5127, 0.2827], ["O", 0.936, 0.4485, 0.2177], ["O", 0.4318, 0.8118, 0.6193], ["O", 0.6274, 0.6831, 0.3473], ["O", 0.8474, 0.6097, 0.8573], ["Ta", 0.6558, 0.2424, 0.3097], ["Ta", 0.488, 0.9639, 0.5799], ["Si", 0.3281, 0.0651, 0.7871], ["Ta", 0.5125, 0.7547, 0.6694], ["O", 0.8418, 0.5753, 0.7512], ["Si", 0.3837, 0.4693, 0.6214], ["O", 0.257, 0.0212, 0.8401], ["Si", 0.5735, 0.6307, 0.4025], ["O", 0.9684, 0.4291, 0.8884], ["O", 0.6733, 0.4144, 0.817], ["Si", 0.9255, 0.8458, 0.741], ["O", 0.3935, 0.9824, 0.773], ["O", 0.8387, 0.0374, 0.5316], ["Si", 0.6773, 0.5094, 0.4666], ["Si", 0.3672, 0.8433, 0.7603], ["O", 0.4197, 0.8314, 0.7069], ["O", 0.5317, 0.9711, 0.5123], ["Si", 0.1657, 0.8997, 0.3695], ["O", 0.7467, 0.5682, 0.5183], ["O", 0.0936, 0.4121, 0.7628], ["O", 0.7196, 0.3437, 0.907], ["O", 0.9202, 0.0295, 0.4441], ["O", 0.5774, 0.5524, 0.8086], ["O", 0.8174, 0.7754, 0.7836], ["O", 0.4264, 0.7907, 0.8009], ["Ta", 0.7538, 0.6006, 0.802], ["Ta", 0.8369, 0.4376, 0.8583], ["O", 0.5284, 0.4246, 0.4789], ["O", 0.3861, 0.2162, 0.5202], ["O", 0.8461, 0.9714, 0.3369], ["O", 0.095, 0.3396, 0.6729], ["O", 0.3483, 0.4103, 0.6771], ["O", 0.7074, 0.2347, 0.3728], ["O", 0.5664, 0.8765, 0.3475], ["Si", 0.2706, 0.7667, 0.3124], ["Si", 0.9523, 0.3479, 0.2534], ["Si", 0.8344, 0.4577, 0.2545], ["Si", 0.312, 0.4716, 0.8403], ["O", 0.3182, 0.2887, 0.3431], ["O", 0.9898, 0.7622, 0.6216], ["O", 0.1707, 0.813, 0.3242], ["O", 0.4357, 0.2139, 0.7897], ["O", 0.2852, 0.2965, 0.4488], ["Si", 0.5496, 0.9287, 0.2944], ["O", 0.1579, 0.8301, 0.4207], ["Si", 0.1335, 0.0991, 0.7268], ["O", 0.3296, 0.7568, 0.4608], ["O", 0.8759, 0.599, 0.2667], ["Ta", 0.263, 0.3813, 0.3915], ["O", 0.6584, 0.0212, 0.595], ["Ta", 0.1458, 0.8182, 0.5914], ["O", 0.3392, 0.1881, 0.6284], ["O", 0.2172, 0.7474, 0.7517], ["Si", 0.1891, 0.1053, 0.6162], ["Si", 0.8805, 0.1161, 0.4807], ["Ta", 0.0813, 0.298, 0.608], ["O", 0.735, 0.4335, 0.439], ["O", 0.2104, 0.6373, 0.2815], ["O", 0.2305, 0.0559, 0.7462], ["O", 0.1162, 0.072, 0.6684], ["O", 0.8548, 0.7895, 0.689], ["O", 0.8216, 0.3344, 0.5106], ["O", 0.0308, 0.8052, 0.7526], ["O", 0.8635, 0.3653, 0.297], ["O", 0.0966, 0.3945, 0.2628], ["O", 0.6735, 0.872, 0.6534], ["O", 0.7576, 0.6132, 0.6139], ["O", 0.7872, 0.7692, 0.266], ["O", 0.3384, 0.5104, 0.7806], ["O", 0.8451, 0.8618, 0.5991], ["O", 0.161, 0.6615, 0.6056], ["Ta", 0.2355, 0.8321, 0.4831], ["Ta", 0.4086, 0.2112, 0.3546], ["O", 0.896, 0.5205, 0.5717], ["O", 0.1787, 0.44, 0.4326], ["O", 0.6888, 0.3521, 0.2496], ["O", 0.94, 0.3756, 0.423], ["O", 0.3107, 0.8726, 0.5519], ["O", 0.25, 0.4361, 0.5952], ["Ta", 0.0155, 0.3707, 0.8242], ["Ta", 0.7959, 0.9888, 0.5992], ["O", 0.5485, 0.7371, 0.4287], ["O", 0.4529, 0.4108, 0.5898], ["Si", 0.8576, 0.7568, 0.6309], ["O", 0.0899, 0.7657, 0.5218], ["O", 0.1683, 0.9845, 0.5853], ["O", 0.4379, 0.2273, 0.4218], ["O", 0.6821, 0.6191, 0.4307], ["O", 0.6125, 0.8629, 0.2604], ["O", 0.3457, 0.3619, 0.847], ["O", 0.0152, 0.5559, 0.8093], ["O", 0.3988, 0.8783, 0.2849], ["O", 0.2467, 0.4717, 0.3363], ["O", 0.9805, 0.3591, 0.5826], ["O", 0.0078, 0.2546, 0.487], ["Ta", 0.7113, 0.8226, 0.3053], ["O", 0.1396, 0.1858, 0.5856], ["O", 0.8795, 0.2025, 0.2369], ["O", 0.4985, 0.2918, 0.8905], ["O", 0.8383, 0.3261, 0.8116], ["O", 0.4362, 0.5073, 0.3982], ["O", 0.2879, 0.5879, 0.689], ["O", 0.0591, 0.4928, 0.5044], ["Ta", 0.982, 0.0379, 0.3815], ["O", 0.6294, 0.0795, 0.2883], ["Ta", 0.4537, 0.8111, 0.4082], ["Si", 0.406, 0.2906, 0.4683], ["O", 0.2409, 0.8616, 0.6538], ["O", 0.1757, 0.436, 0.8588], ["H", 0.9269, 0.1723, 0.2188], ["H", 0.3961, 0.6201, 0.2344], ["H", 0.8297, 0.645, 0.2669], ["H", 0.4213, 0.0497, 0.2883], ["H", 0.3102, 0.0492, 0.8687], ["H", 0.6272, 0.3147, 0.903], ["H", 0.0103, 0.1567, 0.8168], ["H", 0.742, 0.8414, 0.8189]]}, "structure_after_r2scan": {"lattice_angstrom": [[12.271, 0.0, 0.0], [-6.135, 10.627, 0.0], [0.0, 0.0, 27.15]], "sites_fractional": [["Mo", 0.1645, 0.6344, 0.0586], ["Te", 0.8335, 0.2998, 0.9939], ["Te", 0.8277, 0.2969, 0.1226], ["Mo", 0.3313, 0.969, 0.0588], ["Te", 0.9985, 0.6349, 0.9919], ["Te", 0.9993, 0.6375, 0.1245], ["Mo", 0.1652, 0.1343, 0.0592], ["Te", 0.8307, 0.8016, 0.9927], ["Te", 0.8336, 0.8035, 0.1251], ["Mo", 0.3317, 0.4691, 0.0594], ["Te", 0.9995, 0.1355, 0.9925], ["Te", 0.9984, 0.1341, 0.1252], ["Mo", 0.4996, 0.8017, 0.0588], ["Te", 0.1659, 0.4683, 0.9923], ["Te", 0.1654, 0.4697, 0.1255], ["Mo", 0.4998, 0.3025, 0.0592], ["Te", 0.1659, 0.9696, 0.992], ["Te", 0.1651, 0.9677, 0.1252], ["Mo", 0.6653, 0.636, 0.06], ["Te", 0.332, 0.3024, 0.9931], ["Te", 0.3325, 0.3019, 0.1253], ["Mo", 0.8312, 0.969, 0.0587], ["Te", 0.4991, 0.6344, 0.9929], ["Te", 0.4983, 0.6359, 0.1257], ["Mo", 0.6612, 0.1303, 0.0578], ["Te", 0.3321, 0.8016, 0.9928], ["Te", 0.3319, 0.8018, 0.1247], ["Mo", 0.8329, 0.4696, 0.0589], ["Te", 0.4968, 0.135, 0.9921], ["Te", 0.4983, 0.1343, 0.1252], ["Mo", 0.9995, 0.803, 0.0582], ["Te", 0.6667, 0.4717, 0.994], ["Te", 0.6669, 0.4691, 0.1258], ["Mo", 0.0014, 0.3017, 0.0593], ["Te", 0.6645, 0.9665, 0.9914], ["Te", 0.6645, 0.968, 0.1252], ["O", 0.319, 0.744, 0.3647], ["Ta", 0.2295, 0.7043, 0.6686], ["Ta", 0.4875, 0.3544, 0.8347], ["Si", 0.0504, 0.3966, 0.4629], ["O", 0.5815, 0.3356, 0.3388], ["Ta", 0.51, 0.6927, 0.8046], ["Ta", 0.0254, 0.6451, 0.7517], ["O", 0.6496, 0.3799, 0.5837], ["O", 0.9974, 0.9991, 0.7494], ["O", 0.4861, 0.6234, 0.628], ["O", 0.9683, 0.2005, 0.8245], ["Ta", 0.7657, 0.2949, 0.4429], ["Ta", 0.2296, 0.4182, 0.7211], ["O", 0.092, 0.2155, 0.375], ["O", 0.9228, 0.1319, 0.627], ["Ta", 0.4711, 0.2683, 0.5812], ["Si", 0.9402, 0.4358, 0.5442], ["O", 0.3556, 0.5504, 0.2529], ["O", 0.4666, 0.1469, 0.2955], ["O", 0.3562, 0.0085, 0.4736], ["O", 0.543, 0.707, 0.735], ["O", 0.0556, 0.5958, 0.6906], ["O", 0.1818, 0.246, 0.7416], ["O", 0.0617, 0.9475, 0.3697], ["Si", 0.505, 0.0492, 0.4708], ["O", 0.5973, 0.1958, 0.4724], ["O", 0.5158, 0.9864, 0.4191], ["O", 0.658, 0.815, 0.8337], ["O", 0.3013, 0.0374, 0.3631], ["Si", 0.7643, 0.5231, 0.5737], ["O", 0.4902, 0.1169, 0.5921], ["O", 0.7789, 0.1381, 0.4535], ["O", 0.4143, 0.6003, 0.8618], ["Si", 0.231, 0.5192, 0.2838], ["O", 0.9399, 0.4488, 0.2176], ["O", 0.4316, 0.814, 0.6203], ["O", 0.6343, 0.6916, 0.3491], ["O", 0.8375, 0.5957, 0.8555], ["Ta", 0.6597, 0.2473, 0.3094], ["Ta", 0.4881, 0.9665, 0.581], ["Si", 0.3143, 0.0506, 0.7929], ["Ta", 0.5133, 0.7567, 0.6708], ["O", 0.8406, 0.5746, 0.7495], ["Si", 0.3854, 0.474, 0.6206], ["O", 0.213, 0.9774, 0.8364], ["Si", 0.5761, 0.6359, 0.4031], ["O", 0.9536, 0.4154, 0.8839], ["O", 0.6613, 0.4091, 0.8117], ["Si", 0.9291, 0.8466, 0.7426], ["O", 0.3867, 0.9756, 0.7769], ["O", 0.8404, 0.0399, 0.5319], ["Si", 0.6793, 0.5129, 0.4679], ["Si", 0.3658, 0.8402, 0.7616], ["O", 0.4237, 0.8359, 0.7082], ["O", 0.5338, 0.974, 0.5136], ["Si", 0.172, 0.9074, 0.3696], ["O", 0.75, 0.5717, 0.5195], ["O", 0.0915, 0.4134, 0.7586], ["O", 0.7009, 0.3162, 0.901], ["O", 0.9228, 0.0348, 0.4436], ["O", 0.5734, 0.554, 0.8085], ["O", 0.8208, 0.7748, 0.7848], ["O", 0.4233, 0.7856, 0.8017], ["Ta", 0.7492, 0.596, 0.8004], ["Ta", 0.8199, 0.4218, 0.8559], ["O", 0.5312, 0.4259, 0.4813], ["O", 0.3848, 0.2173, 0.5211], ["O", 0.8507, 0.9756, 0.3365], ["O", 0.0978, 0.3419, 0.6708], ["O", 0.35, 0.4139, 0.676], ["O", 0.7126, 0.2419, 0.3733], ["O", 0.5648, 0.8775, 0.3481], ["Si", 0.2711, 0.7711, 0.3127], ["Si", 0.9574, 0.35, 0.2537], ["Si", 0.8422, 0.4623, 0.2548], ["Si", 0.3032, 0.4695, 0.8389], ["O", 0.3177, 0.2888, 0.3451], ["O", 0.9931, 0.7689, 0.6222], ["O", 0.1718, 0.8193, 0.324], ["O", 0.4207, 0.1918, 0.8085], ["O", 0.2872, 0.3018, 0.4501], ["Si", 0.5512, 0.9311, 0.2947], ["O", 0.1595, 0.8362, 0.4211], ["Si", 0.138, 0.1011, 0.7276], ["O", 0.3306, 0.7612, 0.4616], ["O", 0.8838, 0.6031, 0.268], ["Ta", 0.2651, 0.3859, 0.3919], ["O", 0.6589, 0.023, 0.5957], ["Ta", 0.1484, 0.8204, 0.5918], ["O", 0.3433, 0.1942, 0.6296], ["O", 0.2173, 0.744, 0.7494], ["Si", 0.1935, 0.1083, 0.617], ["Si", 0.8833, 0.1192, 0.481], ["Ta", 0.0838, 0.3006, 0.6064], ["O", 0.7368, 0.4378, 0.4394], ["O", 0.2074, 0.6398, 0.2832], ["O", 0.2398, 0.0649, 0.747], ["O", 0.1199, 0.0721, 0.6691], ["O", 0.8575, 0.7936, 0.6901], ["O", 0.8225, 0.3402, 0.5111], ["O", 0.0352, 0.8064, 0.7517], ["O", 0.87, 0.3698, 0.2976], ["O", 0.1027, 0.3997, 0.2631], ["O", 0.6741, 0.8754, 0.6546], ["O", 0.7604, 0.6168, 0.6155], ["O", 0.7912, 0.7703, 0.2665], ["O", 0.3352, 0.5113, 0.7793], ["O", 0.8445, 0.8634, 0.5998], ["O", 0.1617, 0.6653, 0.6056], ["Ta", 0.2369, 0.8359, 0.483], ["Ta", 0.4126, 0.2158, 0.3555], ["O", 0.8984, 0.5243, 0.5735], ["O", 0.1819, 0.4444, 0.4343], ["O", 0.695, 0.3581, 0.2514], ["O", 0.9426, 0.3789, 0.4243], ["O", 0.3127, 0.8767, 0.5522], ["O", 0.2518, 0.4395, 0.5937], ["Ta", 0.0081, 0.3686, 0.8198], ["Ta", 0.7971, 0.992, 0.5997], ["O", 0.5478, 0.7394, 0.4299], ["O", 0.4547, 0.4152, 0.5888], ["Si", 0.8599, 0.761, 0.6322], ["O", 0.0921, 0.7693, 0.5225], ["O", 0.1746, 0.989, 0.5856], ["O", 0.4395, 0.2313, 0.423], ["O", 0.6821, 0.6224, 0.4329], ["O", 0.619, 0.8708, 0.261], ["O", 0.3335, 0.3571, 0.8437], ["O", 0.0166, 0.5544, 0.8065], ["O", 0.4004, 0.8807, 0.2852], ["O", 0.2496, 0.478, 0.3378], ["O", 0.9798, 0.3606, 0.5829], ["O", 0.0101, 0.2582, 0.4887], ["Ta", 0.7163, 0.8266, 0.3044], ["O", 0.1425, 0.1873, 0.5862], ["O", 0.8848, 0.2028, 0.2403], ["O", 0.5118, 0.3378, 0.8972], ["O", 0.8319, 0.326, 0.8048], ["O", 0.4401, 0.5102, 0.3983], ["O", 0.2931, 0.5928, 0.688], ["O", 0.0609, 0.4964, 0.5056], ["Ta", 0.9865, 0.0475, 0.3808], ["O", 0.6307, 0.0826, 0.2903], ["Ta", 0.4557, 0.8155, 0.4085], ["Si", 0.407, 0.2939, 0.4694], ["O", 0.2452, 0.8651, 0.654], ["O", 0.1666, 0.4368, 0.8553], ["H", 0.9204, 0.1718, 0.216], ["H", 0.367, 0.5769, 0.219], ["H", 0.8387, 0.6501, 0.2663], ["H", 0.4253, 0.058, 0.2876], ["H", 0.2398, 0.9794, 0.8698], ["H", 0.617, 0.3143, 0.9041], ["H", 0.9686, 0.1329, 0.8066], ["H", 0.7429, 0.8437, 0.8219]]}, "definitions": "The barrier for holes is the channel's valence edge less the insulator's, and that for electrons is the insulator's conduction edge less the channel's. By our own rule, the glass's valence edge passes over one filled level for every 20 anions, which in oxides usually puts it 0.2 to 0.7 eV under the highest, and with nitrogen can put it further. Its conduction edge passes over up to as many empty levels that are spread over fewer than ten atoms.", "run_times": ["r²SCAN and HSE06 on the channel in our DFT code, 2 runs (3 to 12 atoms): 17 to 235 s each on 16 vCPUs (AMD EPYC, Intel Xeon).", "melt, quench and vibrations of the glass with PET-MAD, 6 runs (104 atoms): 1,718 to 2,191 s each on 4 vCPUs (AMD EPYC).", "r²SCAN relaxation of the glass in our DFT code, 6 runs (104 atoms): 182 to 539 s each on 16 vCPUs (AMD EPYC, Intel Xeon).", "levels of the glass in our DFT code, once with HSE06 and twice with dielectric-dependent PBE0, 6 runs (104 atoms): 229 to 577 s each on 16 vCPUs (AMD EPYC, Intel Xeon).", "melt and quench of the film with PET-MAD, 16 runs (155 atoms): 921 to 2,681 s each on 4 vCPUs (AMD EPYC, Intel Xeon).", "relaxation of the sheet on the film with PET-MAD and D3, 16 runs (191 atoms): 321 to 770 s each on 4 vCPUs (AMD EPYC, Intel Xeon).", "r²SCAN+rVV10 relaxation of the stack in our DFT code, 16 runs (191 atoms): 99 to 500 s each on 16 vCPUs (AMD EPYC, Intel Xeon)."]}